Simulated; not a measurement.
{"formula": "Nb5Si", "space_group": "Cmmm", "property": "orbital make-up of the electronic states", "method": {"name": "r²SCAN, with Löwdin's projections of the states", "program": "our DFT code", "known_error": "In our tests on 61 crystals, our DFT code and VASP agreed within 0.05 eV on a centre and 1 point on a share nine times in ten, but another choice of orbitals often changes a share by 10 to 60% of itself, and typically moves a centre by 0.1 eV, or by 0.3 for an early metal's d and 0.7 for a metal's p."}, "notes": ["Our DFT code projects the states on free atoms' orbitals, made orthogonal by Löwdin's method, and our own script averages over energy, so counts and shares are approximate.", "A shell's centre is the mean energy of the middle 80% of its filled states, over all its element's atoms, and its marks are the means around their 10% and 90% points. Its count includes its share of the bonds, so a formally empty shell has one too.", "Energies are from the Fermi level, and states are counted down to −17 eV. A shell may have gaps between its marks, so its centre is a mean and needn't be a level. Weight in a distant band can pull a mark far out, and the centre too.", "Densities of states are of both spins, and are converged to about 5%, except beside narrow peaks and in dips. Those at the Fermi level are averaged over about 0.1 eV, so beside a steep edge they take in its tail.", "The rest of the states lies in shells that aren't named, such as most elements' outer s, or in no orbital, as between the atoms. Most metals' empty p shells aren't projected on, so their neighbours' counts and shares take in part of that weight."], "values": {"filled_shells": {"Nb 4d": {"electrons_per_atom": 4.2, "centre_eV": -1.89, "lower_mark_eV": -3.9, "upper_mark_eV": -0.4}, "Si 3p": {"electrons_per_atom": 2.9, "centre_eV": -3.37, "lower_mark_eV": -4.9, "upper_mark_eV": -0.8}}, "states_at_the_fermi_level_per_eV_per_atom": 0.72, "mean_states_per_eV_per_atom_in_ranges_from_the_fermi_level": {"−1.5 to 0 eV": 1.14, "−0.3 to 0 eV": 0.93, "0 to 0.3 eV": 0.63, "0 to 1.5 eV": 0.64}, "shares_at_the_fermi_level_percent": {"Nb 4d": 81, "Si 3p": 7, "the rest": 12}, "states_at_the_fermi_level_per_eV_per_atom_of_its_element": {"Nb 4d": 0.7, "Si 3p": 0.3}}, "structure": {"cell": {"a": 4.37, "b": 13.571, "c": 3.481}, "sites": [["Nb", "2a", 0, 0, 0], ["Nb", "4i", 0, 0.3365, 0], ["Nb", "4j", 0, 0.1586, 0.5], ["Si", "2c", 0.5, 0, 0.5]], "relaxed_in": "r²SCAN", "starting_structure": "a calculated one from the Alexandria database"}, "ground_state": {"method": "r²SCAN", "program": "our DFT code", "energy_above_hull_meV_per_atom": 115, "magnetic_order": "none"}, "notes_on_the_results": {"notes": ["Within 1.5 eV of the Fermi level the density of states, per eV and atom and averaged over about 0.1 eV, is highest (1.52) at −0.95 eV. Within 1.5 eV of the Fermi level it is lowest (0.45) at +0.75 eV."]}, "run_times": {"this_property": ["Our DFT code, r²SCAN single point with density of states (6 atoms, 810 k-points, 4,864-point k-mesh for the density of states): 13 s on 16 vCPUs (AMD EPYC)."]}}